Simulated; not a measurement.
{"formula": "MgZnMoO4", "space_group": "Imma", "property": "infrared spectrum", "method": {"name": "r²SCAN+U (U = 2.7 eV on Mo), from the harmonic vibrations at Γ and the Born charges, with those charges from Berry phases, and with the electronic permittivity in HSE06", "program": "dft", "known_error": "In our tests of r²SCAN on 200 measured infrared and Raman lines of 41 crystals, half of the frequencies were within 1.6% and nine in ten within 7%, soft ones worst, but no intensity was compared with a measurement; none of those tests was on a magnet."}, "notes": ["In our tests HSE06's electronic permittivity was 5% below the measured one in MnO, and 7 to 25% below PBEsol+U's in four oxides.", "By symmetry, the optical modes are 5Ag + 2B1g + 4B2g + 4B3g, seen in Raman spectra alone; 8B1u + 6B2u + 6B3u, seen in infrared spectra alone; and 4Au, seen in neither.", "Only a few kinds of bond are examined in naming a mode's motion, so it may also stretch others.", "The lines are at their harmonic, transverse frequencies, and a negative one is imaginary. Stability away from Γ wasn't calculated. Intensities are areas, averaged over directions and for a mole of the formula as it's written. A relative one has the largest as 100, and is null where symmetry forbids the line. Brackets give the direction of the field that is absorbed. Only the main shares of the kinetic energy are given.", "The remaining notes are on the crystal's structure and ground state.", "The gap in r²SCAN+U may be too narrow, but a U on Mo or W can also open a gap in a crystal that is really a metal.", "r²SCAN+U can choose the wrong magnetic order, or give one to a crystal that really has none."], "caution": "The crystal's structure or ground state is in some doubt; see the notes after the results.", "structure": {"cell": {"a": 6.059, "b": 5.993, "c": 8.604}, "sites": [["Mg", "4c", 0.25, 0.25, 0.25], ["Zn", "4e", 0, 0.25, 0.6335], ["Mo", "4a", 0, 0, 0], ["O", "8h", 0, 0.0143, 0.2307], ["O", "8i", 0.2393, 0.25, 0.0073]], "relaxed_in": "r²SCAN+U (U = 2.7 eV on Mo)", "starting_structure": "a calculated one from the Alexandria database"}, "values": {"infrared_active_lines": 20, "strongest_line_cm-1": null, "as_calculated_for_the_unstable_structure": {"strongest_line_cm-1": 410, "its_intensity_km_per_mol": 1596, "total_intensity_km_per_mol": 5174, "highest_polar_longitudinal_frequency_cm-1": 753, "lines": [{"frequency_cm-1": -295, "symmetry": "B1g", "relative_intensity": null, "raman_active": true, "kinetic_energy": "O 100%", "motion": "stretches Mo–O"}, {"frequency_cm-1": 117, "symmetry": "B1u (∥ c)", "relative_intensity": 1, "raman_active": false, "kinetic_energy": "Mo 54%, Zn 22%, O 17%"}, {"frequency_cm-1": 144, "symmetry": "B2u (∥ b)", "relative_intensity": 0, "raman_active": false, "kinetic_energy": "Mo 61%, Zn 17%"}, {"frequency_cm-1": 152, "symmetry": "B2g", "relative_intensity": null, "raman_active": true, "kinetic_energy": "Zn 92%"}, {"frequency_cm-1": 155, "symmetry": "B3u (∥ a)", "relative_intensity": 0, "raman_active": false, "kinetic_energy": "Mg 56%, O 25%, Mo 19%"}, {"frequency_cm-1": 166, "symmetry": "B3g", "relative_intensity": null, "raman_active": true, "kinetic_energy": "Zn 90%"}, {"frequency_cm-1": 169, "symmetry": "Au", "relative_intensity": null, "raman_active": false, "kinetic_energy": "Mo 80%"}, {"frequency_cm-1": 175, "symmetry": "B2u (∥ b)", "relative_intensity": 0, "raman_active": false, "kinetic_energy": "Mo 45%, Zn 40%"}, {"frequency_cm-1": 176, "symmetry": "Ag", "relative_intensity": null, "raman_active": true, "kinetic_energy": "Zn 90%"}, {"frequency_cm-1": 182, "symmetry": "B3u (∥ a)", "relative_intensity": 7, "raman_active": false, "kinetic_energy": "Zn 65%, O 19%"}, {"frequency_cm-1": 237, "symmetry": "B1u (∥ c)", "relative_intensity": 0, "raman_active": false, "kinetic_energy": "Mo 49%, Zn 37%"}, {"frequency_cm-1": 272, "symmetry": "Au", "relative_intensity": null, "raman_active": false, "kinetic_energy": "Mg 41%, O 39%, Mo 19%"}, {"frequency_cm-1": 308, "symmetry": "B1u (∥ c)", "relative_intensity": 11, "raman_active": false, "kinetic_energy": "Mg 65%"}, {"frequency_cm-1": 310, "symmetry": "B2g", "relative_intensity": null, "raman_active": true, "kinetic_energy": "O 92%"}, {"frequency_cm-1": 323, "symmetry": "B1g", "relative_intensity": null, "raman_active": true, "kinetic_energy": "O 100%"}, {"frequency_cm-1": 354, "symmetry": "B3u (∥ a)", "relative_intensity": 3, "raman_active": false, "kinetic_energy": "O 42%, Mg 42%"}, {"frequency_cm-1": 355, "symmetry": "B2u (∥ b)", "relative_intensity": 3, "raman_active": false, "kinetic_energy": "Mg 49%, O 21%, Mo 19%"}, {"frequency_cm-1": 364, "symmetry": "Au", "relative_intensity": null, "raman_active": false, "kinetic_energy": "O 54%, Mg 46%"}, {"frequency_cm-1": 368, "symmetry": "Ag", "relative_intensity": null, "raman_active": true, "kinetic_energy": "O 92%"}, {"frequency_cm-1": 393, "symmetry": "B3u (∥ a)", "relative_intensity": 18, "raman_active": false, "kinetic_energy": "O 48%, Mg 45%"}, {"frequency_cm-1": 394, "symmetry": "B3g", "relative_intensity": null, "raman_active": true, "kinetic_energy": "O 93%"}, {"frequency_cm-1": 397, "symmetry": "B2g", "relative_intensity": null, "raman_active": true, "kinetic_energy": "O 100%"}, {"frequency_cm-1": 407, "symmetry": "B1u (∥ c)", "relative_intensity": 56, "raman_active": false, "kinetic_energy": "O 65%, Mg 27%"}, {"frequency_cm-1": 410, "symmetry": "B2u (∥ b)", "relative_intensity": 100, "raman_active": false, "kinetic_energy": "O 71%", "motion": "stretches Mo–O"}, {"frequency_cm-1": 425, "symmetry": "B3u (∥ a)", "relative_intensity": 19, "raman_active": false, "kinetic_energy": "O 61%, Mg 35%"}, {"frequency_cm-1": 440, "symmetry": "B2u (∥ b)", "relative_intensity": 2, "raman_active": false, "kinetic_energy": "O 87%", "motion": "stretches Mo–O"}, {"frequency_cm-1": 457, "symmetry": "Au", "relative_intensity": null, "raman_active": false, "kinetic_energy": "O 99%", "motion": "stretches Mo–O"}, {"frequency_cm-1": 457, "symmetry": "B1u (∥ c)", "relative_intensity": 6, "raman_active": false, "kinetic_energy": "Mg 68%, O 21%"}, {"frequency_cm-1": 472, "symmetry": "B3g", "relative_intensity": null, "raman_active": true, "kinetic_energy": "O 98%", "motion": "stretches Mo–O"}, {"frequency_cm-1": 511, "symmetry": "B1u (∥ c)", "relative_intensity": 11, "raman_active": false, "kinetic_energy": "O 87%"}, {"frequency_cm-1": 525, "symmetry": "B2g", "relative_intensity": null, "raman_active": true, "kinetic_energy": "O 99%", "motion": "stretches Zn–O"}, {"frequency_cm-1": 534, "symmetry": "Ag", "relative_intensity": null, "raman_active": true, "kinetic_energy": "O 100%"}, {"frequency_cm-1": 556, "symmetry": "Ag", "relative_intensity": null, "raman_active": true, "kinetic_energy": "O 99%", "motion": "stretches Zn–O"}, {"frequency_cm-1": 573, "symmetry": "B1u (∥ c)", "relative_intensity": 30, "raman_active": false, "kinetic_energy": "O 79%", "motion": "stretches Mo–O"}, {"frequency_cm-1": 583, "symmetry": "B3u (∥ a)", "relative_intensity": 34, "raman_active": false, "kinetic_energy": "O 80%, Mo 16%", "motion": "stretches Mo–O and Zn–O"}, {"frequency_cm-1": 585, "symmetry": "B2u (∥ b)", "relative_intensity": 6, "raman_active": false, "kinetic_energy": "O 77%", "motion": "stretches Mo–O"}, {"frequency_cm-1": 634, "symmetry": "B1u (∥ c)", "relative_intensity": 15, "raman_active": false, "kinetic_energy": "O 88%", "motion": "stretches Mo–O and Zn–O"}, {"frequency_cm-1": 653, "symmetry": "B3g", "relative_intensity": null, "raman_active": true, "kinetic_energy": "O 100%", "motion": "stretches Mo–O"}, {"frequency_cm-1": 694, "symmetry": "Ag", "relative_intensity": null, "raman_active": true, "kinetic_energy": "O 100%", "motion": "stretches Mo–O and Zn–O"}]}}, "ground_state": {"method": "r²SCAN+U", "program": "dft", "energy_above_hull_meV_per_atom": 17, "magnetic_order": "antiferromagnetic"}, "notes_on_the_results": {"notes": ["No line or strength counts as a value, since the structure is unstable.", "The Born charges, as means over directions and each element's atoms, are 2.01 for Mg, 2.35 for Zn, 4.36 for Mo and −2.18 for O. A line's dipole needn't follow from the mean Born charges, since their principal values run from 1.22 to 2.82 for Mg, from 3.10 to 5.07 for Mo and from −3.18 to −1.52 for O.", "An imaginary frequency means that in r²SCAN+U the crystal would distort along that vibration. Moving the atoms along the vibration at 295i cm⁻¹ would lower the space group to C2/c.", "The remaining notes are on the crystal's structure and ground state.", "A U works against bonds between atoms of Mo or W, and favours moments in their place. In this crystal, atoms of Mo or W have moments, and their polyhedra share edges or faces. Not all such neighbours really bond. But if these do, their moments, their couplings and the gap may be false, and a form with shorter bonds may be more stable. An oxide may also seem much more stable than it is: of 36 with such moments, the U lowered the energy above the hull in 28, and by over 100 meV per atom in 11."]}, "run_times": {"this_property": ["r²SCAN+U finite-difference Γ-point phonons with their ground state (14 atoms, 5×5×5 k-mesh, spin-polarised): 4.3 min on 16 vCPUs (AMD EPYC).", "r²SCAN+U single point with Berry-phase polarisation, 6 runs (14 atoms, 5×5×5 k-mesh, spin-polarised): 39 to 69 s each on 4 vCPUs (Intel Xeon), summing to 5.8 min.", "r²SCAN+U single point with Berry-phase polarisation, 10 runs (14 atoms, 5×5×5 k-mesh, spin-polarised): 12 to 42 s each on 16 vCPUs, summing to 3.8 min.", "HSE06 single point (14 atoms, 3×3×3 k-mesh, spin-polarised): 69 s on 16 vCPUs (Intel Xeon).", "HSE06 DFPT permittivity and Born charges with their ground state (14 atoms, 3×3×3 k-mesh, further k-points of its own for the field's response, spin-polarised): 5.8 min on 16 vCPUs (AMD EPYC).", "Together these used 4.4 vCPU-hours."]}}